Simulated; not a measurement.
{"formula": "YScMg4", "space_group": "Immm", "property": "relaxed structure and formation energy", "method": {"name": "r²SCAN", "program": "dft", "known_error": "On alloys and other crystals with few anions or none in our tests, it missed measured formation enthalpies by 0.05 eV per atom and volumes by 1.5% on average. Its competing phases and elements may have used any of our builds. Put on one zero, their energies agreed within 0.13 meV per atom in nine of ten, but about one magnetic run in fifty ended in another state."}, "notes": ["A learned potential took the relaxation's first steps, and DFT finished it. No distortion of lower symmetry was looked for, except any that an order of spins or orbitals brings, so the crystal may be unstable against one.", "The hull is built from a list of measured and predicted phases of these elements, in the same method. Most of those were relaxed by a learned potential and then loosely by DFT, which in a few left the potential's cell as it was.", "In our tests the cohesive energies of 22 transition metals missed by 0.4 eV per atom on average, and a compound carries its elements' errors in proportion.", "The states at the Fermi level are averaged over about 0.1 eV.", "The formation energy is relative to hcp Y (ferromagnetic in r²SCAN, unlike the real metal; the moments lower that metal by about 40 meV per Y atom), hcp Sc (ferromagnetic in r²SCAN, unlike the real metal; the moments lower that metal by about 40 meV per Sc atom) and hcp Mg.", "Our list of phases has no other structure of this formula, so none was compared."], "caution": "Some of these results are doubtful; see the notes after them.", "structure": {"cell": {"a": 5.149, "b": 6.512, "c": 8.909}, "sites": [["Y", "2a", 0, 0, 0], ["Sc", "2d", 0.5, 0, 0.5], ["Mg", "8l", 0, 0.2482, 0.3335]], "relaxed_in": "r²SCAN", "before_relaxation": {"source": "a calculated one from the Alexandria database", "space_group": "Immm", "cell": {"a": 5.143, "b": 6.469, "c": 8.952}, "sites": [["Y", "2a", 0, 0, 0], ["Sc", "2d", 0.5, 0, 0.5], ["Mg", "8l", 0, 0.248, 0.3336]]}}, "values": {"formation_energy_eV_per_atom": -0.033, "energy_above_hull_meV_per_atom": 45, "cohesive_energy_eV_per_atom": 2.53, "band_gap_eV": 0.0, "states_at_fermi_level_per_eV_per_atom": 0.78, "unenhanced_sommerfeld_coefficient_mJ_per_K2_per_mol_of_atoms": 1.84, "density_g_per_cm3": 2.57, "volume_Å3_per_atom": 24.89, "magnetic_order": "antiferromagnetic", "kind_of_order_is_decided_in_this_method": true, "net_moment_μB_per_formula_unit": 0.0, "dimensions_of_bonding": 3, "is_polar": false, "nearest_neighbours_Å": {"Mg–Mg": 2.97, "Y–Sc": 3.26}, "neighbours": {"Y": "2 Sc at 3.26 Å and 12 Mg (4 at 3.38 and 8 at 3.39 Å)", "Sc": "2 Y at 3.26 Å and 12 Mg (8 at 3.38 and 4 at 3.39 Å)", "Mg": "5 Mg (3 at 2.97, 1 at 3.23 and 1 at 3.28 Å), 3 Y (1 at 3.38 and 2 at 3.39 Å) and 3 Sc (2 at 3.38 and 1 at 3.39 Å)"}, "lowest_mixture_of_other_formulas": [{"formula": "YMg3", "space_group": "Fm-3m", "share_of_atoms": 0.667, "formation_energy_eV_per_atom": -0.097, "structure_is_from": "the Materials Project"}, {"formula": "ScMg", "space_group": "Pm-3m", "share_of_atoms": 0.333, "formation_energy_eV_per_atom": -0.039, "structure_is_from": "the Materials Project"}], "energy_above_that_mixture_meV_per_atom": 45}, "notes_on_the_results": {"notes": ["Only some starts reach its moments, and DFT often gives such a metal moments that the real one lacks, so this one's may not be real."]}, "run_times": {"relaxation_and_ground_state": ["The learned potential PET-MAD, first guess at the structure, which DFT may not use (6 atoms): 10 s on 4 vCPUs (AMD EPYC).", "r²SCAN single point, 13 runs: from 5 s (6 atoms, 240 k-points, light settings) to 32 s (12 atoms, 120 k-points, spin-polarised, light settings) on 4 vCPUs (AMD EPYC), summing to 2.8 min.", "r²SCAN single point, 6 runs (12 atoms, spin-polarised): from 7 s (120 k-points, light settings) to 30 s (300 k-points) on 16 vCPUs (AMD EPYC), summing to 87 s.", "r²SCAN relaxation, 2 runs (6 atoms, 288 k-points): 10 s (2 steps) and 17 s (5 steps) on 4 vCPUs (AMD EPYC).", "r²SCAN single point with band energies (12 atoms, 300 k-points, bands at 229 k-points, spin-polarised): 49 s on 16 vCPUs (AMD EPYC).", "Together these used 50 vCPU-minutes."]}}